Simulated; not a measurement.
{"formula": "BaScNpO6", "space_group": "P-31c", "property": "effective masses", "method": {"name": "r²SCAN without spin–orbit coupling or phonons, as the bare bands' conductivity masses, averaged over each edge's carriers at 300 K", "program": "The DFT code and BoltzTraP2 26.3.1"}, "notes": ["A carrier's mass is the harmonic mean over directions.", "The distance to the next band is the least at one k-point, among the states within 0.1 eV of the edge.", "A density-of-states mass gives the effective density of states at 300 K, and can lie under the conductivity mass where a band isn't parabolic.", "Values are capped at 50 mₑ. A heavier mass is only rough, and the interpolation's noise can make it far too light.", "In reality an actinide's 5f bands are much changed by spin–orbit coupling and by correlation, which are left out, so the figures for any edge that is made of them are only a rough guide.", "Coordinates of k are in the reciprocal axes of the conventional cell.", "The remaining notes are on the crystal's structure and ground state.", "Where empty 5f levels set the gap, that in r²SCAN can be far narrower than a hybrid functional's, and we haven't tested it against measurement.", "With spin–orbit coupling a gap in r²SCAN is usually too narrow, so it needn't be nearer the real one than the gap without."], "caution": "Some of these results are doubtful; see the notes after them.", "values": {"electron_mass_mₑ": "over 50", "electron_masses_by_direction_mₑ": {"in the ab plane": "over 50", "along c": "over 50"}, "electron_density_of_states_mass_mₑ": 24, "effective_density_of_conduction_states_at_300_K_per_cm3": 3e+21, "conduction_bottom_at": "Γ", "distance_to_the_next_conduction_band_eV": 0.0, "hole_mass_mₑ": 3.8, "hole_masses_by_direction_mₑ": {"in the ab plane": 4.3, "along c": 3.2}, "hole_density_of_states_mass_mₑ": 5.3, "effective_density_of_valence_states_at_300_K_per_cm3": 3e+20, "valence_top_at": "Γ", "distance_to_the_next_valence_band_eV": 0.0}, "structure": {"cell": {"a": 5.575, "c": 11.174}, "sites": [["Ba", "2b", 0, 0, 0], ["Sc", "2c", "1/3", "2/3", 0.25], ["Np", "2d", "2/3", "1/3", 0.25], ["O", "12i", 0.0126, 0.3872, 0.6516]], "relaxed_in": "r²SCAN", "starting_structure": "a calculated one from the Alexandria database"}, "ground_state": {"method": "r²SCAN", "program": "dft", "energy_above_hull_meV_per_atom": 76, "magnetic_order": "none"}, "notes_on_the_results": {"notes": ["Electrons, whose edge lies at Γ: 150 mₑ in the ab plane and 84 along c, with a harmonic mean of 120. Their density-of-states mass, with all bands and valleys, is 24.5 mₑ. At the edge's own wavevector, the next band lies 0.05 eV higher. Among the states within 0.1 eV of the edge, that vertical distance falls to zero.", "With spin–orbit coupling the valence top is at a point near k = (0.67, −0.33, 0.06), so the holes' masses may differ from these.", "The gap of these bands, 1.48 eV, is well under HSE06's with spin–orbit coupling, 2.81, so their edges may be other states than the real ones, or have other shapes."], "on_the_method": {"known_error": "We have no test on bands as narrow as its electrons' and holes', whose masses depend strongly on the functional, and whose real carriers often hop as small polarons."}}, "run_times": {"this_property": ["r²SCAN single point with band energies (18 atoms, 32 k-points, bands at 35 k-points): 25 s on 4 vCPUs (Intel Xeon).", "r²SCAN single point with band energies, 4 runs (18 atoms, 32 k-points): from 11 s (bands at 46 k-points) to 39 s (bands at 320 k-points) on 16 vCPUs, summing to 1.8 min.", "BoltzTraP2, band interpolation and Boltzmann transport (18 atoms, 7 bands, 220 irreducible k-points): 5 s on 4 vCPUs (AMD EPYC).", "Together these used 30 vCPU-minutes."]}}